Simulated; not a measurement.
{"formula": "K2O", "space_group": "Fm-3m", "property": "relaxed structure and ground state", "method": {"name": "r²SCAN+D3", "program": "dft", "in_general": "The crystal is relaxed with density functional theory in a plane-wave PAW code, using r²SCAN+D3, with spin. That is r²SCAN, a meta-GGA functional, with the D3(BJ) correction for dispersion forces. DFT starts from a learned potential's guess (PET-MAD or PET-OMat) where that lies near the starting structure, and from the starting structure too where the guess goes far. A few collinear magnetic orders are tried wherever a moment survives, and the relaxation keeps the starting symmetry unless such an order lowers it. All this is at 0 K, for perfectly ordered crystals, without zero-point energy, spin–orbit coupling or a Hubbard U. D3 adds an attraction between pairs of atoms, whose strength goes by their elements and their numbers of neighbours. It is used with Becke–Johnson damping and without its three-body term. D4 has one, but its pair terms differ too, since they depend on charges and have other fitted numbers. In the binding between layers, chains or molecules, that difference outweighed the triples in about half of 38 crystals that we compared. For some elements the pairs' strength can change abruptly with the number of neighbours, which put steps of up to 75 meV per atom in the energies of their measured crystals as we scaled the cells. Such steps turned up with Cr, Mn, Fe, Co, Ni, Ge, Mo, Tc, Ru, Pd, In, Sn, W, Re, Tl and Pb, though seldom with some of them."}, "values": {"volume_Å3_per_atom": 20.95, "density_g_per_cm3": 2.49, "formation_energy_eV_per_atom": -1.238, "band_gap_eV": 2.34, "least_direct_gap_eV": 2.89, "magnetic_order": "none"}, "structure": {"cell": {"a": 6.312}, "sites": [["K", "8c", 0.25, 0.25, 0.25], ["O", "4a", 0, 0, 0]], "relaxed_in": "r²SCAN+D3", "starting_structure": "a measured one from the Crystallography Open Database", "before_relaxation": {"space_group": "Fm-3m", "cell": {"a": 6.436}, "sites": [["K", "8c", 0.25, 0.25, 0.25], ["O", "4a", 0, 0, 0]]}}, "measured": ["Measured at an unlisted temperature: a = 6.436 Å (Zintl et al., Zeitschrift für Elektrochemie und angewandte physikalische Chemie 40, 588, 1934; COD 1010878). Cells that old were often given in kX units, and so may be 0.2% too short. The relaxed volume is 5.7% smaller."], "notes_on_the_results": {"notes": ["Relaxed K₂O: space group Fm-3m, 3 atoms in the primitive cell, 20.95 Å³ per atom, 2.49 g/cm³", "Neighbours: K has 4 O at 2.73 Å [KO₄ tetrahedron]. O has 8 K at 2.73 Å [OK₈ cube]. The shortest K–K distance is 3.16 Å.", "Formation energy: −1.238 eV per atom, from bcc K (space group Im-3m) and O₂ molecules.", "Magnetism: no moments survive from a start with parallel spins.", "Band gap (r²SCAN+D3): 2.34 eV, indirect, from X to Γ. The least direct gap is 2.89 eV, at Γ."]}, "run_times": {"this_calculation": ["r²SCAN+D3 single point, 2 runs (3 atoms): 5 s (9×9×9 k-mesh) and 6 s (5×5×5 k-mesh, spin-polarised) on 4 vCPUs (AMD EPYC).", "r²SCAN+D3 relaxation (3 atoms, 5×5×5 k-mesh, 5 steps): 7 s on 4 vCPUs (AMD EPYC).", "r²SCAN+D3 single point with band energies, 3 runs (3 atoms, 5×5×5 k-mesh): from 4 s (bands at 48 k-points) to 4 s (bands at 15 k-points) on 4 vCPUs, summing to 12 s.", "s-dftd3, D3 dispersion energies at several volumes (3 atoms): 2 s on 4 vCPUs (AMD EPYC).", "Together these used 2.1 vCPU-minutes."]}}